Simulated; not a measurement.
{"formula": "K3NaMo2O8", "space_group": "C2/c", "property": "band gap", "method": {"name": "HSE06, without phonons or spin–orbit coupling, but for the values that name the coupling", "program": "dft"}, "notes": ["Coordinates of k are in the reciprocal axes of the conventional cell."], "structure": {"cell": {"a": 10.372, "b": 6.02, "c": 15.19, "beta": 89.42}, "sites": [["K", "4e", 0, 0.0665, 0.25], ["K", "8f", 0.1733, 0.473, 0.5844], ["Na", "4a", 0, 0, 0], ["Mo", "8f", 0.1611, 0.4754, 0.8612], ["O", "8f", 0.0733, 0.2259, 0.8764], ["O", "8f", 0.079, 0.3109, 0.4196], ["O", "8f", 0.1751, 0.4425, 0.2503], ["O", "8f", 0.1861, 0.0511, 0.0886]], "relaxed_in": "r²SCAN", "starting_structure": "a measured one from the Crystallography Open Database"}, "values": {"band_gap_eV": 5.98, "gap_type": "indirect, but nearly direct", "valence_top_at": "Γ", "conduction_bottom_at": "zone-boundary point k = (0.5, 0.5, 0.5)", "least_direct_gap_eV": 6.0, "least_direct_gap_at": "zone-boundary point k = (0.5, 0.5, 0.5)", "band_gap_with_spin_orbit_eV": 5.98}, "ground_state": {"method": "r²SCAN", "program": "dft", "energy_above_hull_meV_per_atom": 1, "band_gap_eV": 4.88, "magnetic_order": "none"}, "notes_on_the_results": {"notes": ["Spin–orbit coupling doesn't change the gap in r²SCAN on this structure, and so is taken not to change HSE06's."], "on_the_method": {"known_error": "In our tests on 35 oxides of early transition metals to which it gave over 4 eV, HSE06's gap was always wider than the measured one, mostly an edge of absorption, by 1.0 eV on average."}}, "run_times": {"this_property": ["HSE06 single point with band energies (28 atoms, 12 k-points, bands at 5 k-points): 33 s on 16 vCPUs (AMD EPYC).", "r²SCAN+SOC single point with band energies (28 atoms, 24 k-points, with a search for the band edges over many further k-points): 30 s on 16 vCPUs (AMD EPYC).", "Together these used 17 vCPU-minutes.", "Of these, the runs added for a study of the band edges with spin–orbit coupling (methods run: r²SCAN+SOC) used 8.0 vCPU-minutes.", "A calculation may also rest on runs that weren't added for it."]}}